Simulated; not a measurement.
{"step": "Ru(CO)4* → Ru(CO)3* + CO*", "covered_by": "CO*, 8 in the cell, or 7.4 a nm²", "face": "RuAl(100)", "about": "Part of a network of reactions for the thermal atomic layer deposition of RuAl on itself. The slab was cut from the crystal at rev-vdW-DF2's lattice (a = 2.993 Å), and is 8.8 Å thick, with its lowest 57% of atoms held and Al outermost. In rev-vdW-DF2 it had the lowest surface energy of 8 endings of 5 low-index faces that aren't polar, each in its smallest cell, at chemical potentials midway between those of the film's equilibria with its two neighbouring solids. In rev-vdW-DF2's tests of this slab with Cl, CO and an adatom, a finer k-mesh than the energies' moved an energy of adsorption by up to 0.02 eV (0.9%), a wider cell (where the site was the same) by 0.02 eV (0.9%), and more held layers by 0.02 eV (1.2%), where the percentages are of those energies' mean size.", "method": "Plane-wave PAW DFT in our DFT code. rev-vdW-DF2 made the structures and vibrations, from starts that learned potentials proposed, and r²SCAN+rVV10, optB88-vdW and RPBE are single points on those structures. optB88-vdW is close kin to rev-vdW-DF2, so their agreement shows little. RPBE has no dispersion, so it binds large fragments too weakly, to the slab and to each other. A star marks what is adsorbed. Energies are electronic, with no zero-point energy unless they say so. PET-MAD ran with D3 dispersion. The slab is Al48Ru36, with its lowest 48 atoms held, in a cell of 1.07 nm² by 25 Å, with a dipole correction. Its k-mesh is 2×2 shifted for structures and 3×3 for energies, which are extrapolated from a Gaussian smearing of 0.2 eV. Each energy had a search for lower electronic states. rev-vdW-DF2's also tested for a magnet, and the other methods have spin only where it found one. In a bond or a structure the slab's atoms are marked (s) and the layer's (l), and z is from the slab's highest atom under the layer alone. Atoms count as bonded within 1.22 times the sum of their covalent radii plus 0.1 Å, and hollows of different stacking aren't told apart. Wavenumbers are with the slab held still, so by the reduced mass the stretch of a bond to one of its atoms is too low, by up to about half where that atom is much the lighter. The layer is held still too, so the stretch of a heavy atom's bond to one of its light atoms can be several times too low. The layer's copies are spectators, and whatever the equation names is added to them. Every structure has that same count, which stay whole on the slab but are arranged anew, and its energy is taken against the layer alone, as its own search arranged it, which needn't be the lowest way. What is added can squeeze the spectators into the rest of a small cell, which can cost more than on a wide face at this coverage. Only a metal atom that is added, bare or in a complex, may bond to spectators, and not if one of its ligands is their like. Any other bond to one counts as another species, and so as another step. Whether such a layer would form, or last at a process's temperature, isn't tested here. Each reactant and product is at its lowest found, in a cell of its own with the whole layer. But Ru(CO)4* was sought by landing the free molecule, so a lower form may lie behind a barrier. A path may pass through such a form, and the values still count from the given one.", "the_layer_alone_in_rev-vdW-DF2": {"copies_by_their_bonds": {"C to 1 Al": 8}}, "search": "The learned potential PET-MAD began 18 scans and 40 guesses with the bonds half made, tried tops in 64 further arrangements of the spectators, and refined the lowest. DFT tried 3 of its lowest paths, and a lower one may exist. Moves between sites, of the spectators too, are taken to be faster than the step.", "known_errors": ["Against 15 barriers of small molecules on Ru, Rh, Ir and NiAl, derived from measurements (three are those of functionals that match molecular beams, one of them RPBE), the mean absolute error was 0.41 eV (46% of the mean size) in rev-vdW-DF2, 0.50 (55%) in r²SCAN+rVV10, 0.35 (39%) in optB88-vdW and 0.16 (18%) in RPBE. On average rev-vdW-DF2 put the 7 from the gas 0.56 eV (77%) too low, the 5 splittings on the surface 0.29 eV (31%) too low and the 3 recombinations 0.28 eV (22%) too high. In rev-vdW-DF2, 29 differences between them of over 0.2 eV (0.87 on average) were 58% off, and 86% had the right sign. So rev-vdW-DF2 missed our pass mark (0.2 eV and 25%, with differences under 50% off and 85% right in sign). RPBE met it. Trends between faces are barely tested. No measured case had a halogen, a precursor or a large ligand, or was on Mo or a silicide.", "In all 26 whole reactions that were checked against tabulated enthalpies (of metal halides, carbonyls and RuO₄), all four methods put the way from the gaseous precursor to the film too far uphill, by a mean 1.6 to 1.9 eV a molecule (47% to 57% of the mean size). Their spread doesn't show this error, and how it's shared among the steps is unknown.", "That check is of clean faces. Among spectators only two values were checked, water's binding among O on Ru and CO's barrier to burning among O on Rh (with 0.44 of a layer, against the measured 0.5), and the mean absolute error was 0.18 eV (20% of the mean size) in rev-vdW-DF2, 0.33 (37%) in r²SCAN+rVV10, 0.18 (21%) in optB88-vdW and 0.27 (30%) in RPBE. These are too few for a pass.", "A lower arrangement may exist. A fragment that is no step's reactant has seldom had such a start.", "Of 161 random states and tops on covered faces, a search twice as long from another seed found one lower by over 0.1 eV for 29 (18%), by 1.12 eV at most, and only a higher one for 25. It found one for 1 of the 2 that had none.", "In 14 random cases with no spin in the narrower cells, VASP's r²SCAN+rVV10 gave the saddles' heights over their two ends within 0.008 eV of this program's on average (1.0% of their mean size), and 0.04 eV at worst."], "outcome": "The top is a saddle that was converged on DFT's forces, with a negative curvature along its mode. DFT relaxations from its two sides gave the structures before and after it. Those could stop at 0.05 eV/Å, so either may be a shelf and no true minimum.", "top_above_the_reactants_eV": {"covered": {"rev-vdW-DF2": 0.12, "r²SCAN+rVV10": 0.07, "optB88-vdW": 0.13, "RPBE": 0.19, "range": "0.12 eV, 94% of their mean size (0.06 eV without RPBE)"}, "clean": {"rev-vdW-DF2": 0.03, "r²SCAN+rVV10": 0.0, "optB88-vdW": 0.03, "RPBE": 0.03}}, "top_above_the_free_molecule_eV": {"covered": {"rev-vdW-DF2": -2.29, "r²SCAN+rVV10": -2.66, "optB88-vdW": -2.4, "RPBE": -0.03, "range": "2.63 eV, 143% of their mean size (0.37 eV without RPBE)", "signs": "too near zero to tell"}, "clean": {"rev-vdW-DF2": -3.05, "r²SCAN+rVV10": -3.14, "optB88-vdW": -3.07, "RPBE": -1.94}}, "rise_of_the_top_from_the_clean_face_eV": {"rev-vdW-DF2": 0.76, "r²SCAN+rVV10": 0.48, "optB88-vdW": 0.68, "RPBE": 1.91, "range": "1.43 eV, 149% of their mean size (0.28 eV without RPBE)", "signs": "agree"}, "entrance": {"about": "A rough estimate of what it costs to get through the layer. PET-MAD pressed the molecule through the layer onto the slab and lifted it off in several ways, and DFT relaxed only the highest point of the lowest one or two, with the height of its centre held and springs that keep its bonds from stretching far, which can raise it. A point whose layer then moved by over 0.8 Å is passed over, so the easiest way in may be lower. It lay 4.4 Å from the slab. That is no saddle, it includes any rearranging of the layer, and the factor has no entropy. The layer moved by up to 0.3 Å in that relaxation, so a point further in may lie higher.", "above_the_free_molecule_eV": {"r²SCAN+rVV10": 0.14, "optB88-vdW": 0.16, "RPBE": 0.91, "signs": "agree"}, "°C": [200, 300, 400], "log10_Boltzmann_factor": {"rev-vdW-DF2": [-2.4, -2.0, -1.7], "r²SCAN+rVV10": [-1.5, -1.2, -1.0], "optB88-vdW": [-1.7, -1.4, -1.2], "RPBE": [-9.7, -8.0, -6.8], "range": [8.2, 6.8, 5.8], "range_without_RPBE": [0.9, 0.8, 0.7]}}, "rates": {"about": "By transition-state theory, at kT/h over the highest in free energy of the top and the two sides, with no tunnelling, diffusion or count of equivalent paths. Where two fragments meet, a constant is per site, and is to be multiplied by both coverages. The adsorbate's atoms vibrate harmonically on a rigid slab, with imaginary modes and those under 50 cm⁻¹ raised to that, which understates the entropy of what is loosely bound. They leave out the layer's own vibrations and the entropy of its arrangements. The products apart have no energy here, so no rise to them is counted.", "°C": [200, 300, 400], "forward": {"rev-vdW-DF2_zero_point_change_to_the_top_eV": -0.01, "rev-vdW-DF2_prefactor_over_the_top_at_300_°C_per_s": "4.8e+12", "log10_rate_constant_per_s": {"rev-vdW-DF2": [11.5, 11.7, 11.9], "r²SCAN+rVV10": [12.1, 12.2, 12.3], "optB88-vdW": [11.4, 11.7, 11.8], "RPBE": [10.8, 11.1, 11.4], "range": [1.3, 1.1, 0.9], "range_without_RPBE": [0.7, 0.5, 0.5]}}, "from_the_gas": {"about": "Of an ideal gas that is trapped at every collision, and then either leaves or takes this step, on 15 sites a nm². It assumes a free way to where the path begins, which may be a ready hole in the layer, so the real chance may be orders of magnitude lower, as by the entrance's factor.", "collisions_per_site_and_s_at_10_Pa": [5500.0, 5000.0, 4600.0], "log10_chance_per_collision_if_the_way_in_is_free": {"rev-vdW-DF2": [0.0, 0.0, 0.0], "r²SCAN+rVV10": [0.0, 0.0, 0.0], "optB88-vdW": [0.0, 0.0, 0.0], "RPBE": [-6.7, -6.6, -6.5], "range": [6.7, 6.6, 6.5], "range_without_RPBE": [0.0, 0.0, 0.0]}}}, "in_rev-vdW-DF2": {"apart": {"Ru(CO)4*": "Ru to 4 Al; C to 1 Al (×2)"}, "along_the_path": {"before": {"eV_against_the_top_on_the_structures_mesh": -0.14, "parting_Ru1–C4_Å": 2.05, "bonded": "Ru to 4 Al; C to 1 Al (×2)"}, "top": {"eV_against_the_top_on_the_structures_mesh": 0.0, "parting_Ru1–C4_Å": 2.65, "bonded": "Ru to 4 Al and 1 Ru; C to 1 Al (×2)"}, "after": {"eV_against_the_top_on_the_structures_mesh": -0.02, "parting_Ru1–C4_Å": 2.94, "bonded": "Ru to 4 Al and 1 Ru; C to 1 Al (×2)"}}, "at_the_top": {"bonds_to_the_slab_Å": {"Ru1–Al(s)": [2.61, 2.72, 2.74, 2.96], "Ru1–Ru(s)": [3.11], "C4–Al(s)": [2.01], "C8–Al(s)": [2.38]}, "own_bonds_Å": {"Ru1–C2": 1.91, "C2–O3": 1.16, "C4–O5": 1.17, "Ru1–C6": 1.91, "C6–O7": 1.16, "Ru1–C8": 1.89, "C8–O9": 1.17}, "bader_charge_e": -1.79, "bader_charges_e": {"Ru1": -0.21, "C2": 0.84, "O3": -1.1, "C4": 0.52, "O5": -1.09, "C6": 0.84, "O7": -1.1, "C8": 0.62, "O9": -1.11}, "work_function_eV": {"the_layer_alone": 4.67, "with_it": 5.42}, "wavenumbers_cm-1": "50i 79 82 91 98 103 117 128 132 144 145 241 304 337 353 366 402 470 475 478 483 503 559 1866 1866 1948 1972", "to_the_nearest_spectators_Å": ["O7–O(l) 2.77", "O3–O(l) 2.78", "O9–C(l) 2.88"], "structure_Å": "Ru1 0.00 0.00 1.75; C2 -0.67 1.34 2.93; O3 -0.97 2.01 3.83; C4 -2.58 -0.52 2.02; O5 -2.99 -0.62 3.10; C6 -0.10 -1.51 2.91; O7 -0.12 -2.25 3.80; C8 1.77 0.34 2.33; O9 2.64 0.51 3.10; Ru(s) -0.27 -0.04 -1.35; Al(s) -2.36 -0.46 0.02; Al(s) -0.67 2.01 0.02; Al(s) 1.86 0.39 -0.04; Al(s) 0.15 -2.09 0.01; O(l) -1.30 -4.66 3.12; O(l) -3.05 3.72 3.14; C(l) 4.50 -1.39 1.99"}}, "doubts": ["Some of these results are doubtful; see the notes after them."], "notes_on_the_results": {"doubts": ["In rev-vdW-DF2 1 of 5 starts of Ru(CO)4* didn't stay as they were. The lowest of those became Ru(CO)3* + CO*, 0.12 eV above the given state, which may be short-lived.", "On PET-MAD 12 of 112 starts of Ru(CO)4* on the clean face broke up, so it may split as it lands. Its state is only the lowest that stayed whole."]}, "run_times": ["a search for a fragment's layers with the learned potential PET-MAD (132 atoms): 3,800 s on 16 vCPUs (AMD EPYC).", "anneals by molecular dynamics, and relaxations with a learned potential, and not DFT (100 atoms): 120 s on one shared H100.", "relaxations with a learned potential, and not DFT (100 atoms): 2 s on one shared H100.", "rev-vdW-DF2 relaxation of a slab in our DFT code, 4 runs (100 atoms): 58 to 139 s each on 16 vCPUs (AMD EPYC).", "rev-vdW-DF2 single point on a slab in our DFT code, with a search for lower electronic states, 3 runs (100 to 109 atoms): 22 to 816 s each on 16 vCPUs (AMD EPYC, Intel Xeon).", "a search for a fragment's poses with the learned potential PET-MAD (93 atoms): 1,359 s on 16 vCPUs (AMD EPYC).", "a search for a step's saddles with the learned potential PET-MAD, 2 runs (93 to 109 atoms): 940 to 1,143 s each on 16 vCPUs (AMD EPYC).", "a search for a fragment's poses among spectators with the learned potential PET-MAD (109 atoms): 675 s on 16 vCPUs (AMD EPYC).", "rev-vdW-DF2 search for a saddle and its ends in our DFT code, with the learned potential PET-MAD choosing the steps (109 atoms): 1,044 s on 16 vCPUs (Intel Xeon).", "r²SCAN+rVV10 single point on a slab in our DFT code, with a search for lower electronic states, 2 runs (100 to 109 atoms): 110 to 288 s each on 16 vCPUs (AMD EPYC, Intel Xeon).", "optB88-vdW single point on a slab in our DFT code, with a search for lower electronic states, 2 runs (100 to 109 atoms): 35 to 44 s each on 16 vCPUs (AMD EPYC).", "RPBE single point on a slab in our DFT code, with a search for lower electronic states, 2 runs (100 to 109 atoms): 27 to 75 s each on 16 vCPUs (AMD EPYC, Intel Xeon).", "rev-vdW-DF2 force constants of an adsorbate by finite differences in our DFT code, 2 runs (109 atoms): 320 to 505 s each on 16 vCPUs (AMD EPYC, Intel Xeon)."]}